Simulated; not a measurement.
{"formula": "C15H16AlN3O", "space_group": "P-1", "property": "orbital make-up of the electronic states", "method": {"name": "r²SCAN+rVV10, with Löwdin's projections of the states", "program": "our DFT code", "known_error": "In our tests on 61 crystals, our DFT code and VASP agreed within 0.05 eV on a centre and 1 point on a share nine times in ten, but another choice of orbitals often changes a share by 10 to 60% of itself, and typically moves a centre by 0.1 eV, or by 0.3 for an early metal's d and 0.7 for a metal's p."}, "notes": ["Our DFT code projects the states on free atoms' orbitals, made orthogonal by Löwdin's method, and our own script averages over energy, so counts and shares are approximate.", "A shell's centre is the mean energy of the middle 80% of its filled states, over all its element's atoms, and its marks are the means around their 10% and 90% points. Its count includes its share of the bonds, so a formally empty shell has one too.", "Energies are from the valence-band top, and states are counted down to −12 eV. A shell may have gaps between its marks, so its centre is a mean and needn't be a level. Weight in a distant band can pull a mark far out, and the centre too.", "The shares of the highest filled and the lowest empty state are means over any states that are degenerate with them. Those within 0.3 eV can differ, since a flatter band nearby can outweigh that state.", "The rest of the states lies in shells that aren't named, such as most elements' outer s, or in no orbital, as between the atoms.", "The remaining notes are on the crystal's structure and ground state.", "In a crystal of molecules, the gap in r²SCAN+rVV10 was typically 35 to 45% narrower than by G₀W₀ in our tests."], "caution": "Some of these results are doubtful; see the notes after them.", "values": {"filled_shells": {"N 2p": {"electrons_per_atom": 3.1, "centre_eV": -5.62, "lower_mark_eV": -10.5, "upper_mark_eV": -1.7}, "H 1s": {"electrons_per_atom": 0.7, "centre_eV": -5.71, "lower_mark_eV": -11.2, "upper_mark_eV": -3.1}, "Al 3p": {"electrons_per_atom": 1.1, "centre_eV": -4.74, "lower_mark_eV": -11.4, "upper_mark_eV": -0.6}, "C 2p": {"electrons_per_atom": 2.9, "centre_eV": -4.61, "lower_mark_eV": -9.1, "upper_mark_eV": -1.0}, "O 2p": {"electrons_per_atom": 4.7, "centre_eV": -5.0, "lower_mark_eV": -8.9, "upper_mark_eV": -1.5}}, "shares_within_0.3_eV_of_the_valence_band_top_percent": {"C 2p": 73, "O 2p": 15, "N 2p": 4, "H 1s": 3, "Al 3p": 2, "the rest": 3}, "shares_within_0.3_eV_of_the_conduction_band_bottom_percent": {"C 2p": 52, "N 2p": 43, "O 2p": 1, "the rest": 3}, "shares_of_the_highest_filled_state_percent": {"C 2p": 71, "O 2p": 14, "Al 3p": 4, "H 1s": 4, "N 2p": 3, "the rest": 4}, "shares_of_the_lowest_empty_state_percent": {"C 2p": 52, "N 2p": 43, "O 2p": 1, "the rest": 3}}, "structure": {"cell": {"a": 7.181, "b": 9.351, "c": 11.298, "alpha": 109.48, "beta": 97.3, "gamma": 108.31}, "sites": [["N", "2i", 0.1626, 0.2886, 0.3935], ["N", "2i", 0.2131, 0.4311, 0.4948], ["N", "2i", 0.3002, 0.5644, 0.4743], ["H", "2i", -0.0024, 0.226, 0.7923], ["H", "2i", 0.1113, 0.5016, 0.9596], ["H", "2i", 0.178, 0.9917, 0.8275], ["H", "2i", 0.1728, 0.8275, 0.9727], ["H", "2i", 0.1499, 0.1074, 0.1288], ["H", "2i", 0.292, 0.9519, 0.6983], ["H", "2i", 0.3095, 0.7032, 0.6886], ["H", "2i", 0.2937, 0.149, 0.7765], ["H", "2i", 0.3341, 0.9302, 0.3938], ["H", "2i", 0.2864, 0.2604, -0.0027], ["H", "2i", 0.3194, -0.0124, 0.261], ["H", "2i", 0.387, 0.885, 0.9119], ["H", "2i", 0.3937, 0.801, 0.0307], ["H", "2i", 0.4444, 0.1379, 0.4175], ["H", "2i", 0.4403, 0.5617, 0.0891], ["H", "2i", 0.4571, 0.7265, 0.317], ["Al", "2i", 0.0566, 0.0529, 0.3897], ["C", "2i", 0.0667, 0.3301, 0.7688], ["C", "2i", 0.0945, 0.3014, 0.6437], ["C", "2i", 0.1291, 0.4866, 0.863], ["C", "2i", 0.179, 0.4419, 0.6174], ["C", "2i", 0.1998, 0.0184, 0.7418], ["C", "2i", 0.2202, 0.6252, 0.8381], ["C", "2i", 0.2136, 0.2403, 0.1693], ["C", "2i", 0.2231, 0.3332, 0.2979], ["C", "2i", 0.2402, 0.6001, 0.7134], ["C", "2i", 0.298, 0.7938, 0.9437], ["C", "2i", 0.2908, 0.3271, 0.0973], ["C", "2i", 0.3092, 0.507, 0.3498], ["C", "2i", 0.3117, 0.024, 0.3627], ["C", "2i", 0.3788, 0.5008, 0.1501], ["C", "2i", 0.39, 0.5936, 0.276], ["O", "2i", 0.0464, 0.1468, 0.5593]], "relaxed_in": "r²SCAN+rVV10", "starting_structure": "a measured one from the Crystallography Open Database"}, "ground_state": {"method": "r²SCAN+rVV10", "program": "our DFT code", "energy_above_hull_meV_per_atom": 255, "magnetic_order": "none"}, "notes_on_the_results": {"notes": ["What a shell has below the lowest energy that is counted, as in the 2s bands of N, O and F, is left out, so its count can be short. That limit may run through a band here, so the marks and centres of N 2p, H 1s and Al 3p may depend on it.", "The remaining notes are on the crystal's structure and ground state.", "Its volume ends 7% smaller than in the measured structure from which it began. The calculation leaves out thermal and zero-point expansion."]}, "run_times": {"this_property": ["Our DFT code, r²SCAN+rVV10 single point with density of states (72 atoms, 36 k-points, 378-point k-mesh for the density of states): 3.5 min on 16 vCPUs (AMD EPYC)."]}}